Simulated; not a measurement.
{"formula": "Sc5ZrIr6", "space_group": "Immm", "property": "electric field gradients and quadrupole couplings", "method": {"name": "r²SCAN", "program": "dft", "known_error": "These runs use's own PAW data, which differ from the ground state's."}, "notes": ["The gradients are for atoms at rest. Vzz is the tensor's principal value of largest size. A coupling is the size of eQVzz/h, for the isotope's tabulated quadrupole moment Q (Stone, IAEA, INDC(NDS)-0833, 2021). A site's number counts its element's sites in the structure's order.", "Spin–orbit coupling is left out, which can move the gradients at and beside Ir. In our tests it moved some heavy elements' by next to nothing, and Bi's in Bi₂Se₃ by over half."], "caution": "Some of these results are doubtful; see the notes after them.", "values": {"sites": {"Sc1": {"Vzz_1e21_V_per_m2": -0.48, "asymmetry": 0.45, "isotope": "45Sc", "quadrupole_coupling_size_MHz": 2.53, "highest_NQR_line_MHz": 0.53}, "Sc2": {"Vzz_1e21_V_per_m2": 0.59, "asymmetry": 0.51, "isotope": "45Sc", "quadrupole_coupling_size_MHz": 3.15, "highest_NQR_line_MHz": 0.656}, "Sc3": {"Vzz_1e21_V_per_m2": 0.54, "asymmetry": 0.19, "isotope": "45Sc", "quadrupole_coupling_size_MHz": 2.87, "highest_NQR_line_MHz": 0.612}, "Zr": {"Vzz_1e21_V_per_m2": 1.17, "asymmetry": 0.35, "isotope": "91Zr", "quadrupole_coupling_size_MHz": 4.98, "highest_NQR_line_MHz": 1.46}, "Ir1": {"Vzz_1e21_V_per_m2": -3.9, "asymmetry": 0.5, "Vzz_axis": "along b", "isotope": "191Ir", "quadrupole_coupling_size_MHz": 77.0, "highest_NQR_line_MHz": 40.1}, "Ir2": {"Vzz_1e21_V_per_m2": -5.41, "asymmetry": 0.24, "Vzz_axis": "at 59° to its shortest bond (to Sc)", "isotope": "191Ir", "quadrupole_coupling_size_MHz": 107, "highest_NQR_line_MHz": 53.9}}}, "structure": {"cell": {"a": 4.61, "b": 6.345, "c": 13.83}, "sites": [["Sc", "2a", 0, 0, 0], ["Sc", "4i", 0, 0, 0.3311], ["Sc", "4j", 0.5, 0, 0.1668], ["Zr", "2d", 0.5, 0, 0.5], ["Ir", "4h", 0, 0.2485, 0.5], ["Ir", "8l", 0, 0.2508, 0.1657]], "relaxed_in": "r²SCAN", "starting_structure": "a calculated one from the Alexandria database"}, "ground_state": {"method": "r²SCAN", "program": "dft", "energy_above_hull_meV_per_atom": 16, "magnetic_order": "none"}, "notes_on_the_results": {"notes": ["By Löwdin's projections in the DFT code, Ir1's d orbitals hold 8.10 electrons, and dxy + dx²−y² − (dxz + dyz)/2 − dz² is +0.04, with z along the axis of Vzz; Ir2's d orbitals hold 8.12 electrons, and dxy + dx²−y² − (dxz + dyz)/2 − dz² is +0.04, with z along the axis of Vzz. These counts move charge from anions to cations, so they compare only between sites with like neighbours, and to about 0.03 electron. A positive imbalance makes Vzz more positive, but uneven p orbitals, which aren't counted, often outweigh it.", "The gradient at Ir1 and Ir2 is less sure than the known error says.", "At Sc1, Sc2, Sc3 and Zr, a coarser mesh of k-points may change the gradient by up to a quarter, or by 0.04 × 10²¹ V/m² where it is small.", "The remaining notes are on the crystal's structure and ground state.", "Another structure of this formula, one from Alexandria in space group Immm too, with much the same sites, lies 7 meV per atom below the crystal."]}, "run_times": {"this_property": ["r²SCAN single point with electric field gradients (12 atoms, 960 k-points): 3.0 min on 4 vCPUs (Intel Xeon).", "r²SCAN single point with electric field gradients on a coarser k-mesh as a check (12 atoms, 480 k-points): 60 s on 4 vCPUs (Intel Xeon).", "r²SCAN single point (12 atoms, 480 k-points): 15 s on 16 vCPUs (AMD EPYC).", "Together these used 20 vCPU-minutes."]}}